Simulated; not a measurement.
{"formula": "V2W5", "space_group": "C2/m", "property": "relaxed structure and formation energy", "method": {"name": "r²SCAN", "program": "our DFT code", "known_error": "On alloys and other crystals with few anions or none in our tests, it missed measured formation enthalpies by 0.05 eV per atom and volumes by 1.5% on average. Its competing phases and elements may have used one too. Put on one zero, their energies agreed within 0.13 meV per atom in nine of ten, but about one magnetic run in fifty ended in another state."}, "notes": ["A learned potential took the relaxation's first steps, and DFT finished it. No distortion of lower symmetry was looked for, except any that an order of spins or orbitals brings, so the crystal may be unstable against one.", "The values with spin–orbit coupling rest on a further run, with no atom moved. All the others leave it out. In our tests on six compounds, our DFT code and VASP differed by 0.01 eV per atom on average in the coupling's effect on the formation energy.", "The hull is built from a list of measured and predicted phases of these elements, in the same method. Most of those were relaxed by a learned potential and then loosely by DFT, which in a few left the potential's cell as it was.", "In our tests the cohesive energies of 22 transition metals missed by 0.4 eV per atom on average, and a compound carries its elements' errors in proportion.", "The states at the Fermi level are averaged over about 0.1 eV.", "A label such as W1 counts that element's sites, in the structure's order.", "The formation energy is relative to bcc V and bcc W.", "Our list of phases has no other structure of this formula, so none was compared."], "values": {"formation_energy_eV_per_atom": -0.091, "energy_above_hull_meV_per_atom": 3, "cohesive_energy_eV_per_atom": 7.12, "band_gap_eV": 0.0, "states_at_fermi_level_per_eV_per_atom": 0.42, "unenhanced_sommerfeld_coefficient_mJ_per_K2_per_mol_of_atoms": 0.99, "density_g_per_cm3": 16.05, "volume_Å3_per_atom": 15.1, "magnetic_order": "none", "formation_energy_with_spin_orbit_eV_per_atom": -0.079, "band_gap_with_spin_orbit_eV": 0.0, "states_at_fermi_level_with_spin_orbit_per_eV_per_atom": 0.41, "dimensions_of_bonding": 3, "is_polar": false, "nearest_neighbours_Å": {"V–W": 2.68}, "neighbours": {"V": "11 W (8 at 2.68 to 2.70 and 3 at 3.11 to 3.14 Å) and 3 V (1 at 3.10 and 2 at 3.12 Å)", "W1": "4 V at 2.70 Å and 10 W (4 at 2.70, 2 at 3.11 and 4 at 3.12 Å)", "W2": "5 V (4 at 2.68 and 1 at 3.14 Å) and 9 W (4 at 2.71 and 5 at 3.07 to 3.12 Å)", "W3": "4 V (2 at 2.70, 1 at 3.11 and 1 at 3.13 Å) and 10 W (6 at 2.70 to 2.71 and 4 at 3.10 to 3.12 Å)"}, "lowest_mixture_of_other_formulas": [{"formula": "VW3", "space_group": "Fm-3m", "share_of_atoms": 0.571, "formation_energy_eV_per_atom": -0.092, "structure_is_from": "the Materials Project"}, {"formula": "VW2", "space_group": "I4/mmm", "share_of_atoms": 0.429, "formation_energy_eV_per_atom": -0.096, "structure_is_from": "OQMD"}], "energy_above_that_mixture_meV_per_atom": 3}, "structure": {"cell": {"a": 9.845, "b": 3.115, "c": 6.96, "beta": 98.12}, "sites": [["V", "4i", 0.4292, 0, 0.2866], ["W", "2a", 0, 0, 0], ["W", "4i", 0.1412, 0, 0.4306], ["W", "4i", 0.2851, 0, 0.8559]], "relaxed_in": "r²SCAN", "before_relaxation": {"source": "a calculated one from the Alexandria database", "space_group": "C2/m", "cell": {"a": 9.892, "b": 3.137, "c": 7, "beta": 98.01}, "sites": [["V", "4i", 0.4293, 0, 0.2863], ["W", "2a", 0, 0, 0], ["W", "4i", 0.1411, 0, 0.4308], ["W", "4i", 0.285, 0, 0.8556]]}}, "notes_on_the_results": {"notes": ["The relaxed crystal is itself among the listed phases, one from Alexandria.", "No lower state came from starting with parallel or opposed spins."]}, "run_times": {"relaxation_and_ground_state": ["The learned potential PET-OMat, first guess at the structure, which DFT may not use (7 atoms): 5 s on 4 vCPUs (AMD EPYC).", "Our DFT code, r²SCAN single point, 7 runs (7 atoms): from 7 s (400 k-points, light settings) to 29 s (400 k-points, spin-polarised, light settings) on 4 vCPUs (AMD EPYC), summing to 1.7 min.", "Our DFT code, r²SCAN single point, 5 runs: from 10 s (7 atoms, 960 k-points) to 20 s (14 atoms, 192 k-points, spin-polarised, light settings) on 16 vCPUs (AMD EPYC), summing to 75 s.", "Our DFT code, r²SCAN relaxation (7 atoms, 384 k-points, 5 steps): 8 s on 16 vCPUs (AMD EPYC).", "Our DFT code, r²SCAN single point with band energies (7 atoms, 480 k-points, bands at 578 k-points): 13 s on 16 vCPUs (AMD EPYC).", "Our DFT code, r²SCAN single point with density of states (7 atoms, 225 k-points, 1,800-point k-mesh for the density of states): 8 s on 16 vCPUs (AMD EPYC).", "Our DFT code, r²SCAN+SOC single point with density of states (7 atoms, 225 k-points, 1,800-point k-mesh for the density of states): 27 s on 16 vCPUs (AMD EPYC).", "Together these used 42 vCPU-minutes."]}}